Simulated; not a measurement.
{"material": "amorphous Y₃₆Zr₃₅La₂₉ oxynitride with 31% N", "family": "amorphous high-κ oxides", "design": {"base": "Y", "second": "La", "second_percent": 29, "third": "Zr", "third_percent": 35, "fourth": null, "fourth_percent": 0, "nitrogen": 31}, "nominal_atomic_percent": {"La": 11.84, "N": 18.35, "O": 40.84, "Y": 14.69, "Zr": 14.28}, "method": "One cell of this glass, which learned potentials quenched from the melt and DFT then relaxed. One cell's values scatter about the glass's. Springs kept the hot anions from pairing. So fast a quench leaves more disorder than a real glass has, and the composition may really crystallise or unmix. VASP then calculated the cells in r²SCAN+rVV10 at one k-point, without spin. A cell counts as relaxed if no force is over 0.15 eV/Å. A learned potential proposes how the ions follow a strain or a field, and directions in which it slides are pinned. That can leave one cell's modulus a fifth too high. The moduli are Voigt's averages, an upper bound. Neighbours are counted within 1.32 times the cation's usual distance to its three nearest anions, and their means are over the cations. The mean bond length averages each kind of bond's median. The formation energy is from the elements' crystals and molecules, whose runs had their own cutoff and k-meshes, with no correction. The electrons' responses are plain r²SCAN's. The spectrum is of independent electrons on a finer mesh, with the empty bands raised by HSE06's shift. Tauc's line is fitted where α is 30,000 to 200,000 per cm, and no gap is given where it ends well below the cells' lowest transitions. The index is at 633 nm, from ε∞ in a finite field, with that spectrum's dispersion.", "check_against_measurements": {"summary": "Against measurements on dense films and bulk glasses of oxides and oxynitrides, this method's mean error, and its root-mean-square error in a change, were: density 1% low and 5% (45 cases); Young's modulus 18% low and 21% (29 cases); index 1% high and 3% (34 cases); dielectric constant κ 3% low and 37% (76 cases); Tauc gap 13% low and 23% (31 cases, and 1 with no value). Over amorphous materials of all sorts, they were 1% high and 2% for 50 bond lengths, and 1% high and 13% for 53 coordination numbers. No formation energy or thermal conductivity was compared.", "properties": {"density": {"bar": "met", "least_change_taken_as_resolved": "12%"}, "Young's modulus": {"bar": "missed, with an error in a change of 21% (23% among films), against a bar of 11% and 64% for predicting no change", "least_change_taken_as_resolved": "26%"}, "refractive index": {"bar": "missed, with an error in a change of 4.1% among films, against a bar of 3.5% and 19% for predicting no change", "least_change_taken_as_resolved": "7%"}, "dielectric constant κ": {"bar": "missed, with an error in a change of 37% (45% among films), against a bar of 15% and 90% for predicting no change", "least_change_taken_as_resolved": "57%"}, "Tauc gap": {"bar": "missed, with an error in a change of 23%, against a bar of 9% and 39% for predicting no change", "least_change_taken_as_resolved": "26%"}, "mean bond length": {"bar": "missed, with an error in a change of 2.7% among films, against a bar of 2% and 22% for predicting no change", "least_change_taken_as_resolved": "4%"}, "mean coordination number": {"bar": "missed, with an error in a change of 13% (15% among films), against a bar of 10% and 69% for predicting no change", "least_change_taken_as_resolved": "17%"}}}, "known_limit": "In the comparison with measurements, five of nine films with much La or Zr had a calculated κ of 1.6 to 1.8 times the measured one, though two of LaLuO₃ had a third too little. So a rise in κ that comes from adding either may not be real.", "atoms_in_the_cell": {"La": 12, "N": 18, "O": 40, "Y": 14, "Zr": 14}, "density_g_per_cm3": 5.615, "youngs_modulus_gpa": 100.426, "mean_coordination": 5.925, "mean_bond_length_angstrom": 2.314, "formation_energy_ev_per_atom": -3.036, "static_dielectric_constant": 25.707, "refractive_index": 2.317, "tauc_gap_ev": 3.556, "bulk_modulus_gpa": 107.595, "shear_modulus_gpa": 37.349, "electronic_dielectric_constant": 5.07, "hse06_gap_between_levels_at_gamma_ev": 3.493, "failures": [], "structure_from_the_learned_potential": {"cubic_cell_side_angstrom": 11.515, "positions_angstrom": {"La": [[3.727, 8.439, 4.428], [7.149, 3.586, 0.52], [5.616, 2.423, 8.885], [6.314, 10.743, 3.233], [7.633, 2.036, 6.079], [10.669, 0.437, 0.411], [9.221, 5.284, 6.543], [3.212, 5.699, 2.421], [9.268, 8.023, 9.838], [2.587, 7.596, 8.854], [7.831, 8.527, 5.836], [5.248, 5.368, 6.464]], "N": [[9.327, 1.851, 4.44], [2.935, 3.829, 0.759], [10.803, 7.677, 2.247], [0.065, 3.018, 10.031], [7.421, 9.771, 9.213], [6.765, 6.948, 7.814], [8.256, 4.472, 2.559], [5.535, 5.541, 1.589], [3.354, 6.963, 11.284], [10.399, 9.558, 11.278], [9.909, 2.986, 7.175], [5.577, 4.578, 9.998], [11.184, 10.75, 2.559], [3.209, 10.776, 5.332], [7.839, 1.371, 8.506], [0.261, 7.562, 9.555], [0.568, 0.986, 5.058], [2.194, 8.373, 2.321]], "O": [[4.807, 6.367, 4.236], [10.288, 0.384, 9.403], [8.383, 3.754, 10.11], [1.639, 1.195, 0.614], [1.47, 9.357, 7.601], [3.397, 2.041, 10.02], [4.401, 9.067, 8.194], [5.144, 8.803, 2.321], [0.094, 9.759, 5.289], [4.143, 11.268, 0.192], [0.06, 2.639, 2.119], [5.802, 9.382, 5.197], [2.763, 4.355, 4.319], [7.847, 7.444, 2.09], [10.616, 4.424, 4.408], [9.811, 7.383, 5.354], [3.555, 1.492, 2.763], [0.376, 5.405, 0.192], [1.327, 7.252, 4.828], [7.172, 6.977, 10.651], [8.408, 11.061, 6.284], [10.025, 9.322, 7.938], [7.563, 6.169, 4.887], [7.092, 4.141, 7.438], [4.12, 2.983, 7.061], [2.322, 4.937, 9.244], [7.481, 10.637, 1.206], [3.134, 6.322, 6.765], [0.126, 5.864, 7.059], [5.75, 1.806, 0.1], [1.287, 3.515, 6.487], [9.385, 5.844, 8.814], [8.995, 1.989, 1.117], [8.369, 9.863, 3.808], [5.814, 3.697, 4.619], [5.1, 0.128, 8.789], [5.511, 8.973, 11.125], [1.707, 0.513, 8.142], [2.053, 9.621, 10.551], [5.73, 0.86, 5.24]], "Y": [[1.36, 0.84, 2.914], [3.533, 9.154, 0.695], [3.188, 11.343, 9.656], [11.43, 8.044, 6.706], [4.996, 10.815, 6.674], [0.2, 10.018, 9.366], [10.04, 11.213, 4.553], [9.228, 9.285, 1.76], [6.329, 11.11, 10.969], [9.511, 6.29, 3.371], [4.056, 2.385, 4.86], [0.641, 7.665, 0.329], [0.011, 5.36, 9.342], [2.023, 2.763, 8.422]], "Zr": [[9.623, 2.449, 9.107], [11.135, 2.732, 5.57], [6.2, 7.402, 0.996], [3.711, 5.038, 10.737], [7.276, 5.376, 9.18], [3.695, 1.795, 0.7], [0.883, 3.444, 0.368], [0.522, 8.761, 3.38], [1.707, 5.417, 5.741], [9.617, 2.962, 2.796], [6.01, 8.354, 9.177], [1.496, 11.04, 6.266], [6.491, 5.21, 3.457], [8.697, 11.064, 8.274]]}}, "structure_relaxed_by_dft": {"cubic_cell_side_angstrom": 11.454, "positions_angstrom": {"La": [[3.682, 8.286, 4.405], [7.384, 3.568, 0.355], [5.589, 2.396, 8.758], [6.267, 10.598, 3.274], [7.504, 2.06, 5.804], [10.7, 0.456, 0.352], [9.141, 5.111, 6.297], [3.005, 5.555, 2.477], [9.077, 8.137, 9.839], [2.512, 7.376, 8.761], [7.69, 8.374, 6.11], [5.042, 5.238, 6.35]], "N": [[9.295, 1.849, 4.357], [2.969, 3.843, 0.747], [10.687, 7.717, 2.221], [0.18, 3.057, 9.919], [7.275, 9.599, 8.869], [6.171, 6.852, 7.82], [8.259, 4.483, 2.578], [5.438, 5.43, 1.464], [4.082, 7.15, 10.814], [10.312, 9.58, 11.223], [9.731, 2.746, 7.156], [5.83, 4.368, 10.018], [11.088, 10.714, 2.58], [3.185, 10.566, 5.283], [7.828, 1.29, 9.397], [0.107, 7.503, 9.488], [0.566, 0.874, 5.062], [2.142, 8.239, 2.15]], "O": [[4.685, 6.188, 4.128], [10.387, 0.384, 9.275], [8.898, 4.24, 9.914], [1.603, 1.21, 0.613], [1.391, 9.168, 7.536], [3.477, 1.951, 9.973], [4.148, 9.213, 8.389], [5.072, 8.667, 2.351], [0.052, 9.59, 5.28], [4.171, 11.22, 0.147], [0.254, 2.8, 2.224], [5.742, 9.165, 5.274], [2.694, 4.206, 4.319], [7.81, 7.502, 1.976], [10.74, 4.364, 4.507], [9.648, 7.288, 5.341], [3.512, 1.415, 2.749], [0.403, 5.451, 0.22], [1.228, 7.057, 4.621], [7.143, 6.905, 10.549], [8.184, 11.257, 6.358], [9.906, 9.409, 7.882], [7.364, 6.099, 4.854], [7.056, 4.088, 7.342], [4.127, 2.965, 6.953], [2.644, 4.916, 9.323], [7.539, 10.868, 1.347], [2.964, 6.296, 6.592], [0.079, 5.721, 7.107], [5.769, 1.885, 0.354], [1.277, 3.399, 6.527], [9.108, 6.324, 8.242], [9.244, 2.199, 1.008], [8.313, 9.74, 3.923], [5.759, 3.527, 4.478], [5.166, 0.175, 8.649], [5.818, 9.144, 11.234], [1.777, 0.424, 8.083], [1.994, 9.491, 10.553], [5.654, 0.762, 5.173]], "Y": [[1.335, 0.876, 2.894], [3.599, 9.119, 0.639], [3.268, 11.161, 9.542], [11.181, 7.914, 6.795], [4.986, 10.669, 6.663], [0.224, 9.982, 9.26], [9.97, 11.097, 4.583], [9.165, 9.391, 1.785], [6.455, 11.289, 10.961], [9.285, 6.438, 3.293], [3.963, 2.259, 4.813], [0.51, 7.786, 0.301], [11.058, 5.343, 9.366], [2.063, 2.814, 8.493]], "Zr": [[9.659, 2.414, 9.152], [11.1, 2.586, 5.64], [6.129, 7.354, 0.924], [4.09, 5.073, 10.801], [7.221, 5.451, 8.967], [3.73, 1.777, 0.692], [0.953, 3.503, 0.354], [0.528, 8.688, 3.342], [1.501, 5.297, 5.642], [9.728, 3.059, 2.805], [5.705, 8.278, 9.289], [1.492, 10.86, 6.249], [6.365, 5.086, 3.355], [8.575, 11.083, 8.308]]}}, "run_times": ["melt and quench on the learned potential PET-MAD-S 1.6 (with VASP's single points, to correct its pressure), 6 runs (98 to 103 atoms): 6,789 to 10,087 s each on 4 vCPUs (AMD EPYC).", "r²SCAN+rVV10 relaxation in VASP, 6 runs (98 to 103 atoms): 425 to 2,012 s each on 16 vCPUs (AMD EPYC, Intel Xeon).", "r²SCAN response to a field in VASP, 4 runs (98 to 103 atoms): 2,268 to 4,625 s each on 16 vCPUs (AMD EPYC, Intel Xeon).", "r²SCAN+rVV10 force constants in VASP, 4 runs (98 to 103 atoms): 755 to 1,581 s each on 16 vCPUs (AMD EPYC).", "r²SCAN+rVV10 elastic constants in VASP, 6 runs (98 to 103 atoms): 744 to 1,985 s each on 16 vCPUs (AMD EPYC).", "HSE06 levels in VASP, 4 runs (98 to 103 atoms): 313 to 566 s each on 16 vCPUs (AMD EPYC, Intel Xeon).", "r²SCAN optical spectrum in VASP, 4 runs (98 to 103 atoms): 495 to 1,508 s each on 16 vCPUs (AMD EPYC, Intel Xeon)."]}